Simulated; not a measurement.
{"material": "amorphous Ta₅₀Si₄₃Ti₇ oxide", "nominal_atomic_percent": {"O": 69.23, "Si": 13.23, "Ta": 15.38, "Ti": 2.15}, "how_its_cells_were_made": "The learned potential PET-MAD-S 1.6 cooled 6 melts of about 101 atoms (starting temperature 4200 to 4500 K) at 92 to 99 K/ps, with its pressure corrected to DFT's, to 45% of their starting temperature, and then to 300 K in a few ps. VASP, in r²SCAN+rVV10 without spin, then relaxed each glass's atoms and volume at 0 K. Springs kept the hot anions from pairing. So fast a quench leaves more disorder than a real glass has, and the composition may really crystallise or unmix.", "cell": "Number 4 of 6. One cell's values scatter about the glass's.", "atoms_in_the_cell": {"O": 67, "Si": 13, "Ta": 14, "Ti": 3}, "structure": {"method": "A learned potential's quench, last relaxed in r²SCAN+rVV10 by our DFT code.", "cubic_cell_side_angstrom": 10.962, "positions_angstrom": {"O": [[2.02, 7.51, 6.98], [3.03, 3.79, 7.55], [7.42, 8.69, 10.49], [5.35, 0.07, 5.59], [0.83, 0.27, 10.22], [4.74, 2.74, 5.1], [2.33, 3.65, 1.94], [7.43, 5.88, 2.64], [9.51, 4.55, 1.22], [1.16, 8.01, 9.77], [9.87, 1.89, 4.29], [5.13, 8.59, 8.66], [1.38, 10.28, 3.76], [2.06, 1.91, 3.83], [5.98, 6.5, 10.28], [5.96, 8.16, 3.86], [5.69, 2.01, 7.34], [5.71, 3.2, 2.79], [10.22, 3.12, 9.58], [6.23, 0.54, 2.75], [9.37, 4.44, 4.05], [3.94, 9.65, 2.89], [9.4, 1.1, 10.93], [4.29, 7.18, 5.75], [10.07, 9.94, 5.35], [3.55, 8.32, 10.77], [0.59, 3.54, 5.96], [3.33, 0.03, 9.69], [10.23, 8.79, 7.72], [5.38, 10.13, 0.63], [0.68, 0.92, 5.96], [1.56, 1.84, 8.46], [10.75, 6.37, 6.29], [7.36, 3.02, 4.85], [4.26, 6.07, 8.16], [3.22, 1.25, 6.5], [2.16, 5.53, 5.21], [5.68, 7.82, 1.51], [1.91, 7.31, 1.46], [7.54, 10.18, 4.58], [9.84, 9.44, 0.27], [3.38, 5.16, 10.61], [8.14, 2.43, 2.45], [10.11, 10.66, 2.7], [5.98, 4.22, 9.04], [10.69, 5.92, 8.88], [1.45, 10.24, 7.9], [1.48, 9.62, 1.09], [6.2, 1.94, 0.57], [0.82, 5.21, 0.23], [6.49, 8.71, 6.41], [3.46, 1.32, 1.38], [9.19, 7.12, 0.99], [9.94, 0.75, 8.3], [6.94, 6.32, 7.81], [8.3, 5.24, 9.85], [5.92, 0.42, 9.37], [5.69, 5.17, 4.53], [4.06, 2.61, 9.91], [2.24, 7.88, 4.3], [7.89, 9.25, 2.07], [4.03, 5.89, 2.33], [0.8, 1.42, 1.83], [9.41, 7.66, 3.65], [0.27, 5.75, 3.16], [7.89, 2.08, 8.88], [7.46, 0.09, 7.16]], "Si": [[9.35, 1.75, 9.45], [5.89, 3.57, 4.36], [8.71, 2.92, 3.92], [6.6, 2.01, 2.11], [1.93, 0.36, 9.04], [4.75, 1.5, 6.12], [2.29, 2.05, 2.21], [6.86, 5.57, 9.28], [2.7, 7.02, 5.57], [1.99, 8.34, 0.16], [8.54, 8.59, 0.67], [6.7, 10.23, 5.97], [6.75, 1.14, 8.22]], "Ta": [[4.66, 1.06, 10.73], [10.75, 10.59, 7.06], [0.3, 5.14, 5.06], [4.09, 4.37, 9.0], [5.71, 6.49, 3.09], [5.78, 9.65, 2.5], [10.79, 0.03, 0.78], [9.38, 5.91, 2.51], [5.48, 8.35, 10.55], [5.44, 7.37, 7.3], [10.1, 4.82, 10.36], [9.11, 9.46, 3.78], [0.45, 7.41, 8.04], [2.47, 5.38, 1.24]], "Ti": [[1.93, 2.49, 6.84], [2.25, 9.02, 2.91], [0.5, 0.92, 4.04]]}}, "density": {"method": "The volume that VASP's r²SCAN+rVV10 gave after the learned potential's quench.", "known_error": "It was 4% from the measured density (root mean square) in 45 oxide glasses and dense films.", "g_per_cm3": 5.19}, "thermal_conductivity": {"method": "Calculated by the harmonic theory of Allen and Feldman, in r²SCAN+rVV10 without spin, by our plane-wave PAW DFT code. That relaxed the cell's atoms again at its volume, to 0.003 eV/Å, and found its force constants by perturbation theory, at 500 eV and Γ. They were interpolated to 4×4×4 wavevectors, with the long-ranged forces of the Born charges. A mode's diffusivity sums its couplings to the others by the heat flux, and we gave that sum's delta function a Gaussian's standard deviation of 1.3 meV, which is four spacings of the lower half of the modes. The modes have Bose–Einstein statistics, and the structure is frozen at every temperature. Anharmonicity, the long free paths of sound waves, any electrons' heat and a film's interfaces are left out.", "known_error": "It usually reads low, and it failed its check on films. For about 55 bulk oxide glasses at room temperature, it gave a median 0.8 of the measured value, and 0.65 to 1.1 for eight in ten. About a quarter of those were measured as diffusivities, which we multiplied by our own heat capacities. For 19 oxide and nitride films the median was 0.8 too, but that range was 0.5 to 1.6, and it predicted the changes between one laboratory's films no better than assuming none. In–Zn and In–Ga–Zn oxides read 0.45 to 0.75, and no oxide of Hf or Zr could be checked. Other temperatures are nearly unchecked, and the cold values can be much lower still, as Si₃N₄'s was at 100 K.", "cautions": ["Some of these results are doubtful; see the notes after them."], "at_300_k_w_per_m_k": 0.736, "along_x_y_and_z_at_300_k_w_per_m_k": [0.783, 0.711, 0.713], "by_temperature_w_per_m_k": {"100 K": 0.392, "150 K": 0.523, "200 K": 0.613, "250 K": 0.682, "300 K": 0.736, "400 K": 0.812, "500 K": 0.861, "600 K": 0.893}, "notes_on_the_results": {"cautions": ["In this cell, some interpolated modes away from Γ are imaginary, and are left out."]}}, "dielectric_response": {"method": "Perturbation theory in r²SCAN+rVV10 by our DFT code, on a shifted 2×2×2 mesh, with the ions' part from the harmonic modes at Γ. One soft mode can dominate that part in a cell.", "known_error": "These weren't themselves checked against measurements. In 356 oxide cells both constants were a median 2% above those of a method in VASP, whose static constant erred by about 25% against measured oxides. That one was 1.6 to 1.8 times too high for five of nine films with much La or Zr, and only 0.4 to 0.6 of the four highest measured constants, those of Nb₂O₅, SrTa₂O₆, LaLuO₃ and a bismuth borate.", "electronic_dielectric_constant": 3.52, "static_dielectric_constant": 12.4, "mean_born_charges_e": {"O": -2.21, "Si": 3.8, "Ta": 5.99, "Ti": 4.91}}, "run_times": ["r²SCAN+rVV10 relaxation, perturbation theory with a field and Allen–Feldman sums in our DFT code (97 atoms): 458 s on 16 vCPUs (AMD EPYC)."]}